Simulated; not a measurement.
{"formula": "C16H22CuN4O10", "space_group": "P-1", "property": "electric field gradients and quadrupole couplings", "method": {"name": "r²SCAN+rVV10", "program": "dft", "known_error": "In our tests on 74 crystals, none a known magnet or with a U, 83 quadrupole couplings lay typically 10% from the measured ones, but small ones can be far off, and in four salts with nearly degenerate d orbitals Fe's Mössbauer splittings were mostly 1.6 to 3 times too large."}, "notes": ["The gradients are for atoms at rest. Vzz is the tensor's principal value of largest size. A coupling is the size of eQVzz/h, for the isotope's tabulated quadrupole moment Q (Stone, IAEA, INDC(NDS)-0833, 2021). A site's number counts its element's sites in the structure's order.", "The gradients are those of the magnetic state, whose order, uneven filling of the orbitals or slight distortion can give a site a gradient or an asymmetry that the structure's symmetry forbids. Where it makes a site's atoms differ, the largest is given. An NQR line leaves out the hyperfine field of that order, which would split it.", "Our tests had no ²H, and no ¹⁴N in a molecule. Where water or a CH₃, NH₃ or NH₄ group turns, a measured coupling is an average, and can be far smaller.", "The remaining notes are on the crystal's structure and ground state.", "r²SCAN binds monovalent Cu in oxides too weakly against divalent Cu and the metal, by about 0.1 eV for each Cu atom in our test against measurement. So it makes Cu₂O unstable against CuO and Cu, though the real one is stable.", "Without a U, the gap in r²SCAN+rVV10 of a compound with moments on an open d shell can be several times too narrow.", "r²SCAN+rVV10 can choose the wrong magnetic order, or give one to a crystal that really has none."], "caution": "Some of these results are doubtful; see the notes after them.", "structure": {"cell": {"a": 6.793, "b": 7.878, "c": 9.432, "alpha": 96.72, "beta": 108.7, "gamma": 104.4}, "sites": [["N", "2i", 0.2378, 0.1586, 0.6778], ["N", "2i", 0.277, 0.9276, 0.5264], ["H", "2i", 0.0791, 0.6003, 0.9154], ["H", "2i", 0.2051, 0.3566, 0.8216], ["H", "2i", 0.2054, 0.5663, 0.6379], ["H", "2i", 0.2252, 0.0772, 0.7558], ["H", "2i", 0.2362, 0.4557, 0.3881], ["H", "2i", 0.2717, 0.151, 0.3316], ["H", "2i", 0.3107, 0.8701, 0.6191], ["H", "2i", 0.2783, 0.8674, 0.4256], ["H", "2i", 0.3042, 0.4435, 0.1643], ["H", "2i", 0.36, 0.6318, 0.0047], ["H", "2i", 0.4058, 0.2892, 0.1374], ["Cu", "1a", 0, 0, 0], ["C", "2i", 0.214, 0.7585, 0.1395], ["C", "2i", 0.2201, 0.3239, 0.7116], ["C", "2i", 0.2191, 0.4341, 0.6099], ["C", "2i", 0.236, 0.7003, 0.9872], ["C", "2i", 0.2368, 0.3702, 0.4705], ["C", "2i", 0.2574, 0.2025, 0.4379], ["C", "2i", 0.259, 0.0927, 0.5459], ["C", "2i", 0.2765, 0.8388, 0.8939], ["O", "2i", 0.1419, 0.8902, 0.1602], ["O", "2i", 0.1796, 0.9591, 0.8864], ["O", "2i", 0.2645, 0.6705, 0.2399], ["O", "2i", 0.2758, 0.3278, 0.0994], ["O", "2i", 0.3968, 0.8287, 0.8194]], "relaxed_in": "r²SCAN+rVV10", "starting_structure": "a measured one from the Crystallography Open Database"}, "values": {"sites": {"N1": {"Vzz_1e21_V_per_m2": 3.59, "asymmetry": 0.94, "isotope": "14N", "quadrupole_coupling_size_MHz": 1.78, "highest_NQR_line_MHz": 1.75}, "N2": {"Vzz_1e21_V_per_m2": -7.66, "asymmetry": 0.38, "isotope": "14N", "quadrupole_coupling_size_MHz": 3.79, "highest_NQR_line_MHz": 3.2}, "H1": {"Vzz_1e21_V_per_m2": 2.63, "asymmetry": 0.03, "isotope": "2H", "quadrupole_coupling_size_MHz": 0.182, "highest_NQR_line_MHz": 0.138}, "H2": {"Vzz_1e21_V_per_m2": 2.74, "asymmetry": 0.09, "isotope": "2H", "quadrupole_coupling_size_MHz": 0.189, "highest_NQR_line_MHz": 0.146}, "H3": {"Vzz_1e21_V_per_m2": 2.94, "asymmetry": 0.09, "isotope": "2H", "quadrupole_coupling_size_MHz": 0.203, "highest_NQR_line_MHz": 0.156}, "H4": {"Vzz_1e21_V_per_m2": 2.34, "asymmetry": 0.22, "isotope": "2H", "quadrupole_coupling_size_MHz": 0.162, "highest_NQR_line_MHz": 0.13}, "H5": {"Vzz_1e21_V_per_m2": 2.73, "asymmetry": 0.04, "isotope": "2H", "quadrupole_coupling_size_MHz": 0.189, "highest_NQR_line_MHz": 0.143}, "H6": {"Vzz_1e21_V_per_m2": 2.83, "asymmetry": 0.07, "isotope": "2H", "quadrupole_coupling_size_MHz": 0.195, "highest_NQR_line_MHz": 0.15}, "H7": {"Vzz_1e21_V_per_m2": 3.16, "asymmetry": 0.21, "isotope": "2H", "quadrupole_coupling_size_MHz": 0.218, "highest_NQR_line_MHz": 0.175}, "H8": {"Vzz_1e21_V_per_m2": 3.34, "asymmetry": 0.17, "isotope": "2H", "quadrupole_coupling_size_MHz": 0.231, "highest_NQR_line_MHz": 0.183}, "H9": {"Vzz_1e21_V_per_m2": 3.74, "asymmetry": 0.1, "isotope": "2H", "quadrupole_coupling_size_MHz": 0.258, "highest_NQR_line_MHz": 0.2}, "H10": {"Vzz_1e21_V_per_m2": 2.75, "asymmetry": 0.05, "isotope": "2H", "quadrupole_coupling_size_MHz": 0.19, "highest_NQR_line_MHz": 0.145}, "H11": {"Vzz_1e21_V_per_m2": 3.5, "asymmetry": 0.11, "isotope": "2H", "quadrupole_coupling_size_MHz": 0.242, "highest_NQR_line_MHz": 0.188}, "Cu": {"Vzz_1e21_V_per_m2": -11.0, "asymmetry": 0.2, "Vzz_axis": "at 87° to its shortest bond (to O)", "isotope": "63Cu", "quadrupole_coupling_size_MHz": 58.7, "highest_NQR_line_MHz": 29.5}, "C1": {"Vzz_1e21_V_per_m2": 3.69, "asymmetry": 0.29}, "C2": {"Vzz_1e21_V_per_m2": -3.44, "asymmetry": 0.68}, "C3": {"Vzz_1e21_V_per_m2": 2.14, "asymmetry": 0.12}, "C4": {"Vzz_1e21_V_per_m2": 0.65, "asymmetry": 0.99}, "C5": {"Vzz_1e21_V_per_m2": 4.23, "asymmetry": 0.07}, "C6": {"Vzz_1e21_V_per_m2": 2.15, "asymmetry": 0.71}, "C7": {"Vzz_1e21_V_per_m2": -2.72, "asymmetry": 0.8}, "C8": {"Vzz_1e21_V_per_m2": 3.9, "asymmetry": 0.43}, "O1": {"Vzz_1e21_V_per_m2": 10.4, "asymmetry": 0.83, "isotope": "17O", "quadrupole_coupling_size_MHz": 6.46, "highest_NQR_line_MHz": 1.76}, "O2": {"Vzz_1e21_V_per_m2": 10.2, "asymmetry": 0.61, "isotope": "17O", "quadrupole_coupling_size_MHz": 6.34, "highest_NQR_line_MHz": 1.79}, "O3": {"Vzz_1e21_V_per_m2": -12.9, "asymmetry": 0.44, "isotope": "17O", "quadrupole_coupling_size_MHz": 7.98, "highest_NQR_line_MHz": 2.31}, "O4": {"Vzz_1e21_V_per_m2": -13.4, "asymmetry": 0.88, "isotope": "17O", "quadrupole_coupling_size_MHz": 8.3, "highest_NQR_line_MHz": 2.24}, "O5": {"Vzz_1e21_V_per_m2": -13.0, "asymmetry": 0.45, "isotope": "17O", "quadrupole_coupling_size_MHz": 8.05, "highest_NQR_line_MHz": 2.33}}}, "ground_state": {"method": "r²SCAN+rVV10", "program": "dft", "energy_above_hull_meV_per_atom": 146, "magnetic_order": "ferromagnetic", "kind_of_order_is_decided_in_this_method": false}, "notes_on_the_results": {"notes": ["By Löwdin's projections, Cu's d orbitals hold 9.27 electrons, and dxy + dx²−y² − (dxz + dyz)/2 − dz² is −0.62, with z along the axis of Vzz. These counts move charge from anions to cations, so they compare only between sites with like neighbours, and to about 0.03 electron. A positive imbalance makes Vzz more positive, but uneven p orbitals, which aren't counted, often outweigh it.", "Where the asymmetry is near 1, Vzz's sign and axis say little.", "The remaining notes are on the crystal's structure and ground state.", "The magnetic order is undecided, since the lowest states are too close to rank with confidence."]}, "run_times": {"this_property": ["r²SCAN+rVV10 single point with electric field gradients (53 atoms, 96 k-points, spin-polarised): 83 s on 16 vCPUs (AMD EPYC).", "r²SCAN+rVV10 single point (53 atoms, 96 k-points, spin-polarised): 2.0 min on 16 vCPUs (AMD EPYC).", "Together these used 54 vCPU-minutes."]}}